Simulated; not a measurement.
{"step": "H in a bond of the channel → H on the interface's O, in a cell of charge +1", "site": "one of the stack's own O atoms", "place": "1.5 Å into the amorphous SiO₂ from interface 2, the C face, (000-1), of 4H-SiC under nitrided SiO₂", "stack": "nitrided SiO₂ on the polar faces of 4H-SiC", "series": ["a proton that crosses the interface in a stack of nitrided SiO₂ on the polar faces of 4H-SiC"], "model": "The clean cell has 283 atoms and is 11.1 × 11.1 Å in the plane. It repeats 15 Å of 4H-SiC and 12 Å of amorphous SiO₂, with no vacuum. In the plane the 4H-SiC has r²SCAN's lattice constant (a = 3.078 Å). The film is one small, fully bonded network of about 2.3 g/cm³, which stands in for the glass. It has five N atoms near interface 1, but its band edges and permittivity are taken as the pure oxide's. Interface 1 has six Si–O and five Si–N bonds to the film, with one C adatom on three Si. Interface 2 has three C–Si and three C–O bonds to the film, with eight threefold N atoms in place of C. The cell is one of 48 networks that were annealed by switching bonds under a model of springs, with three H atoms on chosen sorts of site. The learned potential PET-MAD relaxed the lowest, and r²SCAN chose among eight for a low energy, a clean gap, a small field in the channel and a usual density. The cell was aged until 47 anneals and pushes with PET-MAD proposed nothing that r²SCAN put 0.01 eV lower. r²SCAN then relaxed its atoms and its period. A real interface has many local structures, and this is only one.", "method": "Plane-wave PAW DFT in our DFT code, with waves that fade out about a cutoff of 510 eV and end at 561, the one k-point (¼, ¼, ¼) and 0.01 eV of Gaussian smearing. A model of springs sketched routes for this step, with its possible partners and the sides from which they meet. A learned potential followed those, and proposed 2 routes. The meta-GGA r²SCAN took a single point at each one's top, and relaxed the ends of each, with all atoms free in a fixed lattice. It ran a climbing-image nudged elastic band of five inner images on 1 of them. The screened hybrid HSE06 then relaxed that route's ends and band again. The values in the double range-separated hybrid HISS are single points on HSE06's structures. A charge's periodic images are removed by this study's own solution of Komsa and Pasquarello's model for layered dielectrics. A band edge is the bulk's in the same functional, lined up by the potential in its layer. Every functional's start, top and end were solved with a search for lower electronic states. This is one step at one site of one model, and another mechanism can be lower. The energies have no vibrations, tunnelling or temperature.", "known_errors": "Against 10 measured activation energies of H₂'s reaction with dangling bonds and of the H's loss, with zero-point terms, HSE06 was 0.35 eV off on average (16% of their size). That missed our marks, but beat predicting no change between like cases. The others' mean misses were: HISS 0.36 eV (17%), r²SCAN 0.39 eV (18%). At the Si and Ge of a channel, its barriers counted from H₂ in the gas were on average 0.33 eV too low (21%), and its energies to free an H atom 0.48 eV too high (18%). Some of the measured barriers count from H₂ dissolved in the oxide, which could move that first error by 0.1 eV (6%) either way. Those are all in Si, SiGe, SiC or SiO₂, and no other material's, passivant's or step's energy was checked. In 162 cases drawn at random, a wider search from another seed found a top over 0.1 eV lower in r²SCAN for 11, by up to 1.05 eV (65% of its barrier). In 124 cases, VASP's r²SCAN barrier on the same structures differed by 0.01 eV on average (0.9%).", "conventions": "The reaction energy is the end's less the start's. Each is this route's own local minimum, with the reactants or the products side by side, and their lowest form can lie well under it. Atoms keep their numbers in the clean stack, but for added ones and the site's own H, which follow those, and z runs across the layers. Each near atom is given in one periodic image, so a bond may cross the cell's edge. An IAO charge is an atom's charge in our DFT code's intrinsic atomic orbitals. This thin cell's gap is wider than the bulk's, so it can hold a carrier on atoms that it would leave in a thick layer.", "bonds_in_HSE06": {"broken": ["C13–H284", "Si24–H284"], "formed": ["O222–H284"]}, "barrier_eV": {"HSE06": 0.52, "HISS": 0.62, "r²SCAN": 0.55}, "reverse_barrier_eV": {"HSE06": 1.65, "HISS": 1.74, "r²SCAN": 1.63}, "reaction_energy_eV": {"HSE06": -1.13, "HISS": -1.12, "r²SCAN": -1.07}, "agreement_of_the_functionals": {"spread_of_the_barrier": "0.10 eV, or 19% of HSE06's barrier", "all_give_the_reaction_energy_one_sign": true}, "paths": {"HSE06": {"distance_along_it_angstrom": [0.0, 0.58, 1.15, 1.75, 2.3, 2.89, 3.51], "uncorrected_energy_eV": [0.0, 0.04, 0.16, 0.51, -0.16, -0.89, -1.15], "lengths_angstrom": {"C13–Si24": [2.16, 2.37, 2.14, 1.99, 1.96, 1.94, 1.93], "C13–H284": [1.11, 1.11, 1.1, 1.34, 1.9, 2.41, 2.8], "Si24–H284": [1.81, 1.74, 1.86, 2.28, 2.64, 3.17, 3.65], "O222–H284": [2.24, 2.1, 1.85, 1.28, 0.99, 1.0, 1.0]}}, "r²SCAN": {"distance_along_it_angstrom": [0.0, 0.56, 1.2, 1.8, 2.43, 2.99, 3.57], "uncorrected_energy_eV": [0.0, 0.04, 0.19, 0.54, -0.21, -0.9, -1.1], "lengths_angstrom": {"C13–Si24": [2.17, 2.38, 2.13, 1.98, 1.96, 1.94, 1.93], "C13–H284": [1.11, 1.11, 1.11, 1.36, 2.0, 2.48, 2.82], "Si24–H284": [1.8, 1.74, 1.89, 2.31, 2.75, 3.25, 3.68], "O222–H284": [2.26, 2.13, 1.85, 1.27, 0.99, 1.01, 1.0]}}}, "hydrogen's_vibrations_in_r²SCAN": {"moving_atoms_with_all_others_held": ["H284"], "harmonic_modes_per_cm": {"start": [661, 1330, 2697], "top": ["1080i", 948, 1659], "end": [633, 1261, 3036]}, "zero_point_energy_to_add_eV": {"barrier": {"H": -0.129, "D": -0.091}, "reverse_barrier": {"H": -0.144, "D": -0.102}, "reaction_energy": {"H": 0.015, "D": 0.011}}}, "rates": {"about": "Estimates as (kT/h) exp(−barrier/kT), with any zero-point term above, and with no entropy or tunnelling. They are for atoms that already lie as at that end, so the supply of a reactant isn't in them. A barrier under 0.15 eV has none, nor has a path with no top between its ends, or an end that is held or that lies over a dip. The isotope ratio is from the harmonic partition functions of the modes above. An error of 0.1 eV is a factor of 18 at 125 °C, and of 6 at 400 °C.", "forward at 125 °C": {"log10_per_second": {"HSE06": 8.0, "HISS": 6.7, "r²SCAN": 7.6}, "spread_in_decades": 1.3, "rate_over_that_with_D_for_every_moving_H": 3.2}, "forward at 400 °C": {"log10_per_second": {"HSE06": 10.2, "HISS": 9.5, "r²SCAN": 10.0}, "spread_in_decades": 0.7, "rate_over_that_with_D_for_every_moving_H": 2.1}, "reverse at 125 °C": {"log10_per_second": {"HSE06": -6.1, "HISS": -7.3, "r²SCAN": -5.9}, "spread_in_decades": 1.4, "rate_over_that_with_D_for_every_moving_H": 3.7}, "reverse at 400 °C": {"log10_per_second": {"HSE06": 1.9, "HISS": 1.2, "r²SCAN": 2.0}, "spread_in_decades": 0.8, "rate_over_that_with_D_for_every_moving_H": 2.3}}, "electrons_in_HSE06": {"gap of 4H-SiC, eV": 3.13, "start": {"iao_charges": {"H284": 0.21, "C13": -1.0, "Si24": 1.19, "O222": -0.9}}, "top": {"iao_charges": {"H284": 0.33, "C13": -1.12, "Si24": 1.14, "O222": -0.82}}, "end": {"iao_charges": {"H284": 0.41, "C13": -1.11, "Si24": 1.14, "O222": -0.74}}}, "ends_in_HSE06": {"start": [{"atom": "H284", "bonds_angstrom": {"C13": 1.112, "Si24": 1.805}, "bond_angles_degrees": [92.2]}, {"atom": "C13", "bonds_angstrom": {"H284": 1.112, "Si17": 1.906, "Si25": 1.975}, "bond_angles_degrees": [110.2, 116.2, 133.5]}, {"atom": "Si24", "bonds_angstrom": {"N1": 1.768, "H284": 1.805, "C39": 1.83, "C6": 1.914}, "bond_angles_degrees": [87.8, 89.8, 109.5, 114.4, 118.1, 133.7]}, {"atom": "O222", "bonds_angstrom": {"Si217": 1.623, "Si194": 1.673}, "bond_angles_degrees": [134.6]}], "end": [{"atom": "H284", "bonds_angstrom": {"O222": 0.996}}, {"atom": "C13", "bonds_angstrom": {"Si217": 1.824, "Si17": 1.903, "Si25": 1.923, "Si24": 1.931}, "bond_angles_degrees": [102.2, 104.5, 106.8, 111.3, 113.0, 118.9]}, {"atom": "Si24", "bonds_angstrom": {"N1": 1.798, "C39": 1.888, "C13": 1.931, "C6": 1.964}, "bond_angles_degrees": [105.1, 105.5, 106.4, 111.4, 111.5, 116.8]}, {"atom": "O222", "bonds_angstrom": {"H284": 0.996, "Si217": 1.801, "Si194": 1.801}, "bond_angles_degrees": [107.9, 108.0, 122.6]}]}, "near_atoms_in_HSE06_angstrom": {"start": {"H284": [1.13, -0.67, 0.18], "O222": [-0.29, 0.08, -1.38], "C13": [1.11, 0.22, 0.84], "Si217": [1.17, 0.71, -1.06], "Si25": [-0.34, 1.39, 1.5], "Si194": [-0.97, -1.44, -1.25], "Si24": [0.62, -1.76, 1.52], "C6": [-1.06, -2.03, 0.64], "N9": [-1.98, 0.85, 1.05], "O252": [1.42, 2.24, -1.36], "Si22": [-2.39, -0.85, 1.45], "O257": [2.47, -0.1, -1.55], "O274": [0.07, -2.26, -2.19], "Si17": [2.86, 0.59, 1.51], "N14": [0.18, 3.06, 1.08], "O267": [-2.43, -1.44, -1.96], "N1": [1.89, -2.87, 1.01], "C40": [-0.22, 1.33, 3.36], "C39": [0.62, -1.62, 3.34], "C3": [3.25, 2.32, 0.94], "C2": [4.07, -0.69, 0.78], "O259": [0.05, -0.46, -4.26], "Si29": [-1.54, -3.85, 1.35], "C32": [2.78, 0.58, 3.36], "Si16": [3.62, -2.42, 1.46], "Si30": [1.41, -4.58, 1.41], "Si60": [0.2, -3.37, 3.96]}, "top, those over 0.1 Å from the start": {"H284": [0.0, 0.0, 0.0], "O222": [-0.29, -0.02, -1.25], "Si217": [1.28, 0.63, -1.01], "Si194": [-1.0, -1.59, -1.25], "Si24": [0.67, -1.65, 1.42]}, "end, those over 0.1 Å from the start": {"H284": [-1.11, 0.67, -0.8], "O222": [-0.48, 0.1, -1.32], "Si217": [1.2, 0.6, -0.88], "Si194": [-1.04, -1.6, -1.2], "Si24": [0.68, -1.62, 1.41], "O252": [1.33, 2.13, -1.3], "O257": [2.42, -0.19, -1.55], "O274": [0.13, -2.16, -2.14], "O267": [-2.45, -1.57, -1.98]}}, "run_times": ["r²SCAN relaxation in our DFT code (283 atoms): 42 s on 16 vCPUs (AMD EPYC).", "r²SCAN single point with a search for lower states in our DFT code, 4 runs (283 to 284 atoms): 96 to 336 s each on 16 vCPUs (AMD EPYC, Intel Xeon).", "sketches of the reaction's routes from a model of springs: 3 s on 2 vCPUs (AMD EPYC).", "searches for saddles and their ends with a learned potential, and not DFT (284 atoms): 28 s on one shared H100.", "r²SCAN single point in our DFT code, 2 runs (284 atoms): 38 to 49 s each on 16 vCPUs (AMD EPYC).", "r²SCAN relaxation of a reaction's end in our DFT code, 4 runs (284 atoms): 49 to 102 s each on 16 vCPUs (AMD EPYC, Intel Xeon 6975P-C).", "r²SCAN elastic band in our DFT code (284 atoms): 489 s on 16 vCPUs (AMD EPYC).", "HSE06 relaxation in our DFT code (283 atoms): 272 s on 16 vCPUs (AMD EPYC).", "HSE06 single point with a search for lower states in our DFT code (283 atoms): 34 s on one H100.", "HSE06 relaxation of a reaction's end in our DFT code, 2 runs (284 atoms): 342 to 360 s each on 16 vCPUs (Intel Xeon 6975P-C).", "HSE06 elastic band in our DFT code (284 atoms): 1,691 s on 32 vCPUs (AMD EPYC).", "HSE06 single point with a search for lower states in our DFT code, 3 runs (284 atoms): 516 to 1,142 s each on 32 vCPUs (AMD EPYC, Intel Xeon).", "HISS single point with a search for lower states in our DFT code, 3 runs (284 atoms): 457 to 749 s each on 32 vCPUs (AMD EPYC, Intel Xeon).", "HISS single point with a search for lower states in our DFT code (283 atoms): 56 s on one H200.", "r²SCAN displacements of hydrogen in our DFT code, 3 runs (284 atoms): 135 to 362 s each on 16 vCPUs (AMD EPYC, AMD EPYC 9755, Intel Xeon Platinum 8488C)."]}